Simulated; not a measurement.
{"formula": "GaAlN2", "space_group": "P-4m2", "property": "point defect", "of": {"defect": "Ga vacancy"}, "method": {"name": "r²SCAN supercell at one k-point, searched from several starting structures in PBEsol, corrected for its size, and set against HSE06's band edges", "program": "VASP 6.6.1, with our DFT code for the band edges and the permittivity, and pydefect 0.10.1 for the correction", "known_error": "This sort of defect wasn't checked systematically, but donors' levels deeper than 0.1 eV were 0.4 eV from measured ones on average, and anion vacancies' 0.6 eV, and localised holes were up to 0.8 eV too deep; formation energies were 0.5 eV off for Schottky and Frenkel pairs, nearly all in halides, and a like calculation of neutral oxygen vacancies was 0.8 eV off."}, "notes": ["Charges from +3 to −3 were calculated, in a supercell of 72 atoms whose images lie 9.9 Å apart. There, at one mean-value k-point, away from Γ, VASP relaxed 36 defect structures with PBEsol, and then, with r²SCAN, the best at each charge that the defect held. A relaxation stops, often at its first step in the second functional, once it is predicted to gain under 4 meV more in the first or 8 meV in the second, and that gain is counted. One that runs out of steps may have up to 50 meV left. The size correction (after Kumagai and Oba) uses a static permittivity of 8.8 to 8.9 by axis.", "At a charge of −1 or above, the vacancy's holes can bond the anions around it in many ways. So further starting structures brought those anions together, or moved one towards the empty site. The most promising new structures, if any, were also relaxed in r²SCAN, and count where it finds them clearly lower. A still lower one isn't ruled out.", "N₂ is taken as no richer than at 1000 K and 1 bar, and all else is at 0 K.", "The remaining notes are on the crystal's structure and ground state.", "The gap in r²SCAN is typically 20 to 30% too narrow, by our tests."], "caution": "Some of these results are doubtful; see the notes after them.", "structure": {"cell": {"a": 3.139, "c": 4.423}, "sites": [["Ga", "1a", 0, 0, 0], ["Al", "1c", 0.5, 0.5, 0.5], ["N", "2g", 0, 0.5, 0.2609]], "relaxed_in": "r²SCAN", "starting_structure": "a calculated one from the Open Quantum Materials Database"}, "values": {"host_band_gap_eV": 4.17, "stable_charges": null, "transition_levels": [{"charges": "-1/-2", "above_valence_band_eV": null, "below_conduction_band_eV": null}, {"charges": "-2/-3", "above_valence_band_eV": 3.18, "below_conduction_band_eV": 0.99, "kind": "hole localised at the defect"}], "formation_energy_with_fermi_level_at_valence_band_top_eV": {"+3": 5.28, "-1": null, "-2": 11.51, "-3": 14.69}, "formation_energy_with_fermi_level_in_mid_gap_eV": 7.35, "growth_for_these_energies": {"favours_the_defect": "most", "chemical_potentials_from_elements_at_0_K_eV": {"Ga": -0.28}, "in_equilibrium_with": ["the phases into which the crystal would decompose, in its place", "N₂ gas at 1000 K and 1 bar", "solid GaN from the Materials Project"]}, "opposite_growth": {"chemical_potentials_from_elements_at_0_K_eV": {"Ga": 0.0}, "in_equilibrium_with": ["the phases into which the crystal would decompose, in its place", "elemental Ga"], "adds_to_formation_energy_eV": 0.28}, "unpaired_electrons": {"-2": 1, "-3": 0}, "capture_of_a_carrier": {"charge_before": -2, "captures": "electron", "zero_phonon_line_eV": 0.99, "relaxation_energy_eV": 0.57, "mean_phonon_energy_meV": 72, "huang_rhys_factor": 7.9, "classical_barrier_to_nonradiative_capture_eV": 0.08, "emission_peak_if_radiative_eV": null, "emission_width_at_300_K_eV": null}}, "ground_state": {"method": "r²SCAN", "program": "our DFT code", "energy_above_hull_meV_per_atom": 16, "magnetic_order": "none"}, "notes_on_the_results": {"notes": ["Aligned by the mean electrostatic potential, HSE06's valence-band top lies 0.62 eV below r²SCAN's, and its conduction-band bottom 0.18 eV above r²SCAN's, whose gap is 3.37 eV with the supercell's settings. Unless it is said below, a deep level stays put while those edges move, so its depth changes by that edge's shift.", "At the level (−2/−3) the hole is localised on a single N (one with 2 Al and 1 Ga neighbours). Its energy is taken from the orbital that it empties, in the distorted cell with that orbital filled, since r²SCAN would spread it out, and moves with the valence-band top from r²SCAN to HSE06.", "At a charge of −3, its 4 nearest N (at first 1.95 Å away) move about 0.15 Å outwards. At a charge of +3, one N atom nearby moves 2.1 Å, into the empty site, and then has 3 N at 1.55 Å. At a charge of −2 the defect has the localised hole. 69% of its orbital is on one N. The N's 2 bonds to Al, of 1.80 Å, lengthen by 0.07 Å, and its bond to Ga, of 1.85 Å, lengthens by 0.06 Å.", "These energies put the crystal 16 meV per atom above its competing phases of other formulas, which is within the functional's error, so it is taken as level with them, which narrows the chemical potentials' range or fixes them.", "At a charge of −2 the defect can capture an electron from the conduction-band bottom, which frees 0.99 eV. The atoms then move, by 1.2 amu^½ Å in mass-weighted distance, and give 0.57 eV to phonons, so the emission peaks at 0.42 eV. Of that relaxation, 0.17 eV is the correction for the cell's size, mostly for the ions' polarisation beyond it. The motion and its forces are only those within the cell. By the forces that set off that motion, the phonons' mean energy is 72 meV, and so the Huang–Rhys factor is 7.9. That makes the band 0.48 eV wide at half its height in the cold, and 0.51 eV at 300 K. The two states' parabolas cross 0.08 eV up, which is the classical barrier to capture without light. Any error in HSE06's gap passes into these energies. Stiff modes rule the phonons' mean energy, so the Huang–Rhys factor is a lower bound. By these energies so much of what the capture frees goes to phonons that it would hardly give light, so its peak and width are only for information. In our tests in GaN, this method's emission peaks were 0.15 to 0.9 eV too low.", "These further numbers aren't settled. States at a charge of +2, +1, 0 and −1 aren't counted, since this method can't put a further, loosely held hole on the same footing as the trapped first one. If they are counted, then by r²SCAN's own states, at +3, +2, +1, 0, −1, −2 and −3, without the trapped one, (+2/+1) lies 0.24 eV inside the valence band, (+3/+1) lies 0.48 eV above the valence-band top, (+1/0) lies 0.89 eV above the valence-band top, the metastable (+3/+2) lies 1.19 eV above the valence-band top, (0/−1) lies 2.04 eV above the valence-band top and (−1/−2) lies 1.63 eV below the conduction-band bottom. The formation energy in mid-gap is then 7.07 eV, under the conditions of growth that favour the defect most.", "Whether a charge more positive than −1 is stable isn't known, since that turns on an energy that this method can't give.", "These numbers aren't settled, and are only for information. The charges that came out stable are +3, −2 and −3. With the Fermi level at the valence-band top, the formation energy came out at 11.26 eV or less at a charge of −1. A bound isn't a run's energy, but that of the next charge with a weakly bound carrier added. Counted from the valence-band top, the runs put the level (+3/−2) at 1.25 eV.", "The size correction reaches 3.0 eV, so the energy at a charge of −3 is less sure. At a charge of +3 it has in effect become N on Ga's site beside a vacancy of N. No barrier to that change was calculated, so a plain vacancy may persist, with other levels. Only the nearest neighbours are listed, so longer bonds may be left out. HSE06 often makes so wide a gap too narrow, by a few tenths of an eV or, in the widest, by over 2 eV, so levels may lie further from one edge or both than is given, and one just inside the true gap may be missed. The edges' error also passes into the formation energies of charged states, and of those with a shallow or localised carrier.", "The remaining notes are on the crystal's structure and ground state.", "Another structure of this formula, one from the Materials Project in space group P3m1, lies 8 meV per atom below the crystal."]}, "run_times": {"this_property": ["Our DFT code, r²SCAN single point (4 atoms, 192 k-points): 4 s on 4 vCPUs (Intel Xeon).", "Our DFT code, HSE06 single point with band energies (4 atoms, 108 k-points, bands at 1 k-point): 6 s on 16 vCPUs (Intel Xeon).", "Our DFT code, r²SCAN single point with band energies (4 atoms, 567 k-points, bands at 4 k-points): 5 s on 4 vCPUs (Intel Xeon).", "Our DFT code, r²SCAN DFPT Γ-point phonons, permittivity and Born charges with their ground state (4 atoms, 192 k-points, further k-points of its own for the field's response): 11 s on 4 vCPUs (AMD EPYC).", "pydefect, finite-size charge corrections, 43 runs: 1 to 3 s each on 4 vCPUs, summing to 84 s.", "Its runs, timed or not, include those on the perfect crystal, and any on an element, but not those behind its hull of competing phases."]}}